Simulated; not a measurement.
{"formula": "MgTe", "space_group": "F-43m", "property": "point defect", "of": {"defect": "Sc on Mg's site"}, "method": {"name": "HSE06 supercell at one k-point, with the atoms held where r²SCAN+rVV10 left them after a search in PBEsol, and corrected for its size", "program": "VASP 6.6.1, with our DFT code for the band gap and the permittivities, and pydefect 0.10.1 for the correction", "known_error": "Twenty donors' levels were 0.13 eV from measured ones on average, but the eight deeper than 0.1 eV were 0.3 off and the worst 1.2."}, "notes": ["Charges from +1 to −3 were calculated, in a supercell of 54 atoms whose images lie 13.7 Å apart. There, at one mean-value k-point, away from Γ, VASP relaxed 18 defect structures with PBEsol, and then, with r²SCAN+rVV10, the best at each charge that the defect held. A relaxation stops, often at its first step in the second functional, once it is predicted to gain under 4 meV more in the first or 8 meV in the second, and that gain is counted. One that runs out of steps may have up to 50 meV left. The size correction (after Kumagai and Oba) uses a static permittivity of 7.2.", "Where Sc has a partly filled d or f shell, its levels are less sure, since its structures and spins are r²SCAN's, and a hybrid too can misplace such a shell.", "Only the nearest neighbours are listed, so longer bonds may be left out.", "The remaining notes are on the crystal's structure and ground state.", "The gap in r²SCAN+rVV10 is typically 20 to 30% too narrow, by our tests.", "With spin–orbit coupling a gap in r²SCAN+rVV10 is usually too narrow, so it needn't be nearer the real one than the gap without."], "caution": "Some of these results are doubtful; see the notes after them.", "structure": {"cell": {"a": 6.441}, "sites": [["Mg", "4a", 0, 0, 0], ["Te", "4c", 0.25, 0.25, 0.25]], "relaxed_in": "r²SCAN+rVV10", "starting_structure": "a calculated one from the Open Quantum Materials Database"}, "values": {"host_band_gap_eV": 3.33, "stable_charges": [1, 0], "transition_levels": [{"charges": "+1/0", "above_valence_band_eV": 2.34, "below_conduction_band_eV": 0.99}]}, "ground_state": {"method": "r²SCAN+rVV10", "program": "our DFT code", "energy_above_hull_meV_per_atom": 0, "magnetic_order": "none"}, "notes_on_the_results": {"notes": ["VASP then ran HSE06 on four of the defect's structures and on the perfect cell, with the atoms held. Those are the states that were stable in r²SCAN or might become so, and the hybrid hasn't tested any other charge. The valence-band top is the perfect cell's highest level, moved by r²SCAN's step from its k-point to the true top, and the gap of 3.3 eV is HSE06's by our DFT code. These values leave out spin–orbit coupling, which narrows the ground state's gap by 0.26 eV.", "As the Fermi level rises through the gap, the defect's charge goes from +1 to 0. (+1/0) lies 2.34 eV above the valence-band top and 0.99 eV below the conduction-band bottom. No negative state was found to be stable in the gap (though the crossing (0/−1) lies only 0.36 eV inside the conduction band).", "Counting from the valence-band top, the study from r²SCAN+rVV10's energies, in the same gap, has (+1/0) at 2.46 eV.", "At a charge of +1, it has 4 Te at 2.79 Å, where Mg had 4 Te at 2.79 Å. At a charge of 0, with one unpaired electron and 94% of the atoms' spin on one Sc, it has 4 Te at 2.89 Å, where Mg had 4 Te at 2.79 Å.", "HSE06 often makes so wide a gap too narrow, by a few tenths of an eV or, in the widest, by over 2 eV, so levels may lie further from one edge or both than is given, and one just inside the true gap may be missed."]}, "run_times": {"this_property": ["Our DFT code, r²SCAN single point, 2 runs (2 atoms): 3 s (5×5×5 k-mesh) and 4 s (8×8×8 k-mesh) on 4 vCPUs (Intel Xeon).", "Our DFT code, r²SCAN single point with band energies, 3 runs (2 atoms): from 3 s (5×5×5 k-mesh, bands at 11 k-points) to 6 s (7×7×7 k-mesh, bands at 4 k-points) on 4 vCPUs, summing to 13 s.", "Our DFT code, HSE06 single point (2 atoms, 4×4×4 k-mesh): 6 s on 16 vCPUs (AMD EPYC).", "Our DFT code, r²SCAN DFPT Γ-point phonons, permittivity and Born charges with their ground state (2 atoms, 5×5×5 k-mesh, further k-points of its own for the field's response): 11 s on 4 vCPUs (AMD EPYC).", "pydefect, finite-size charge corrections, 22 runs: 2 to 3 s each on 4 vCPUs, summing to 46 s.", "Its runs, timed or not, include those on the perfect crystal, and the semilocal search for the defect's structures."]}}